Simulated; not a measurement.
{"formula": "YPdAu2", "space_group": "Pmmn", "property": "optical response and colour of a metal", "method": {"name": "r²SCAN", "program": "dft", "known_error": "In our tests on 21 metals, its reflectance near 633 nm missed the measured one by 4 percentage points in the median, but by 19 to 28 in copper, TiN and AuAl₂, and in an earlier test by 38 in VN."}, "notes": ["The spectrum is that of independent particles, without local fields or spin–orbit coupling. The free electrons' damping isn't calculated, but taken as 0.1 eV. The transitions between bands are smeared by 0.1 eV, and their lifetimes, which would smooth peaks and dips, are left out.", "A reflectance is a flat surface's at normal incidence, and the colour is that of its mirror reflection in daylight. They and ε are means over polarisations. The film is free-standing and has that mean ε, and the sunlight is AM1.5G. The sphere is far smaller than the wavelength, and a value for a range is a mean over photon energy.", "r²SCAN puts the filled d bands of Au too high, so any transitions from them begin too low, in a true metal by some tenths of an eV.", "The lowest plasmon is taken as the first energy at which ε₁ rises through zero with an ε₂ under 2, or under 5 if that zero is sharp. The strongest peak of energy loss can lie far higher. Over 8 eV ε₁ often grazes zero, so the plasmon can be many eV wide, and another zero could have counted. Its energy hasn't been tested against measurement."], "structure": {"origin_choice": 2, "cell": {"a": 5.005, "b": 5.655, "c": 5.317}, "sites": [["Y", "2a", 0.25, 0.25, 0.1502], ["Pd", "2b", 0.25, 0.75, 0.1769], ["Au", "4e", 0.25, 0.5023, 0.662]], "relaxed_in": "r²SCAN", "starting_structure": "a calculated one, made by putting other elements into a structure from the Materials Project or the Crystallography Open Database and relaxing it with the learned potential PET-OMat"}, "values": {"unscreened_plasma_energy_of_free_electrons_eV": 4.92, "least_unscreened_plasma_energy_over_polarisations_eV": 3.97, "polarisation_of_plasmon_and_onset": "along a", "lowest_plasmon_eV": 11.01, "interband_onset_eV": null, "reflectance_percent": {"450 nm": 45, "550 nm": 46, "633 nm": 49, "650 nm": 51}, "permittivity_at_633_nm": {"ε1": 0.05, "ε2": 14}, "interband_ε2": {"0.5 eV": 23, "0.75 eV": 30, "1 eV": 26, "1.25 eV": 25, "1.5 eV": 21, "2 eV": 14, "3 eV": 11, "5 eV": 8.2}, "colour_CIELAB": {"L*": 74, "a*": 1, "b*": 1, "C*": 2}, "sunlight_absorbed_by_an_opaque_piece_percent": 44, "daylight_through_a_10_nm_film_percent": 31, "width_of_hyperbolic_range_eV": 0.0, "absorption_of_a_small_sphere_in_water_um2_per_um3": {"400 to 700 nm": 18, "700 to 1350 nm": 6.2}, "mean_interband_ε2_from_800_to_2500_nm": 25}, "ground_state": {"method": "r²SCAN", "program": "dft", "energy_above_hull_meV_per_atom": 3, "magnetic_order": "none"}, "notes_on_the_results": {"notes": ["The free electrons' plasma energy is 4.92 eV (5.5 along a, 5.2 along b and 4.0 along c). The plasmon is given for light polarised along a, where the crystal conducts best. That polarisation's ε₁ first rises through zero at 2.53 eV, but with an ε₂ of 8.7 that is too damped to count as a plasmon. The lowest zero that is sharp, or has little loss, is the plasmon at 11.01 eV.", "Up to 8 eV, the mean ε₂ of the transitions between bands has a local peak of 31 at 0.8 eV. For light polarised along a, the ε₂ of the transitions between bands is already over 1 at 0.3 eV, the lowest energy that is looked at, so no onset is given. A clear window, in which it stays under 1 just above the plasmon, is looked for only where the plasmon lies under 5 eV.", "At 633 nm, by axis, ε is −2.5 + 8.7i along a, −1.5 + 17i along b and 4.1 + 17i along c. Depending on the polarisation, it reflects 47% along a, 53% along b and 47% along c, a contrast of 6 points.", "The absorption of a small sphere of it in water has no strong, clear peak between 0.5 and 5 eV, but rises to 56 μm² per μm³ by 5 eV. The sphere's plasmon needs ε₁ near −3.5 and a small ε₂.", "From 0.80 eV to 5.50 eV, ε₁ is negative for one polarisation and positive for another. But to count as hyperbolic it has to be larger in size than ε₂ in both, and no such range is 0.05 eV wide. Within that stretch it comes nearest at 3.20 eV, where ε is 4.4 + 8.4i along a, −4.5 + 11i along b and 1.8 + 13i along c."]}, "run_times": {"this_property": ["r²SCAN single point with independent-particle optics (8 atoms, 420 k-points, 65 empty bands, k·p interpolation between the k-points): 30 min on 4 vCPUs (AMD EPYC)."]}}